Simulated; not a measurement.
{"formula": "In2BiAs", "space_group": "I-42d", "property": "relaxed structure and formation energy", "method": {"name": "r²SCAN+rVV10", "program": "dft", "known_error": "On compounds with a large volume per atom in our tests, it missed measured formation enthalpies by 0.06 eV per atom and volumes by 1.7% on average. Its competing phases and elements may have used one too. Put on one zero, their energies agreed within 0.13 meV per atom in nine of ten, but about one magnetic run in fifty ended in another state."}, "notes": ["A learned potential took the relaxation's first steps, and DFT finished it. No distortion of lower symmetry was looked for, except any that an order of spins or orbitals brings, so the crystal may be unstable against one.", "The hull is built from a list of measured and predicted phases of these elements, in the same method. Most of those were relaxed by a learned potential and then loosely by DFT, which in a few left the potential's cell as it was.", "Without spin–orbit coupling, which lowers free atoms of Tl, Pb, Bi and Po, the cohesive energy is too high.", "The formation energy is relative to fcc In, rhombohedral Bi and grey As.", "Our list of phases has no other structure of this formula, so none was compared."], "caution": "Some of these results are doubtful; see the notes after them.", "structure": {"cell": {"a": 6.406, "c": 12.705}, "sites": [["In", "8d", 0.2818, 0.25, 0.125], ["Bi", "4a", 0, 0, 0], ["As", "4b", 0, 0, 0.5]], "relaxed_in": "r²SCAN+rVV10", "before_relaxation": {"source": "a calculated one from the Alexandria database", "space_group": "I-42d", "cell": {"a": 6.525, "c": 12.927}, "sites": [["In", "8d", 0.2817, 0.25, 0.125], ["Bi", "4a", 0, 0, 0], ["As", "4b", 0, 0, 0.5]]}}, "values": {"formation_energy_eV_per_atom": -0.18, "energy_above_hull_meV_per_atom": 20, "cohesive_energy_eV_per_atom": 2.91, "band_gap_eV": 0.0, "states_at_fermi_level_per_eV_per_atom": 0.004, "unenhanced_sommerfeld_coefficient_mJ_per_K2_per_mol_of_atoms": 0.01, "density_g_per_cm3": 6.54, "volume_Å3_per_atom": 32.59, "magnetic_order": "none", "formation_energy_with_spin_orbit_eV_per_atom": -0.172, "band_gap_with_spin_orbit_eV": 0.0, "states_at_fermi_level_with_spin_orbit_per_eV_per_atom": 0.005, "dimensions_of_bonding": 3, "is_polar": false, "nearest_neighbours_Å": {"In–As": 2.65, "In–Bi": 2.89}, "neighbours": {"In": "2 As at 2.65 Å and 2 Bi at 2.89 Å", "Bi": "4 In at 2.89 Å [tetrahedron]", "As": "4 In at 2.65 Å [AsIn₄ tetrahedron]"}, "lowest_mixture_of_other_formulas": [{"formula": "InAs", "space_group": "F-43m", "share_of_atoms": 0.5, "formation_energy_eV_per_atom": -0.36, "structure_is_from": "the Materials Project"}, {"formula": "InBi", "space_group": "F-43m", "share_of_atoms": 0.5, "formation_energy_eV_per_atom": -0.04, "structure_is_from": "the Materials Project"}], "energy_above_that_mixture_meV_per_atom": 20}, "notes_on_the_results": {"notes": ["The values with spin–orbit coupling rest on a further run, with no atom moved. All the others leave it out. The coupling's change in the states at the Fermi level is only rough, above all near a band's edge, since its tetrahedra aren't corrected for the bands' curvature. The states vary steeply with energy near the Fermi level, so their average can be far from the density at that level itself.", "The states at the Fermi level are averaged over about 0.1 eV. The mesh of k-points doesn't resolve so few, so they and the Sommerfeld coefficient are only rough.", "The InBi in the mixture lies 13 meV per atom below a measured form, which is in space group P4/nmm (COD 9008957).", "No moments survive from a start with parallel spins.", "Any gap is under 0.05 eV, as the valence and conduction bands touch or nearly do. They are at most 0.01 eV apart.", "With spin–orbit coupling any gap is at most 0.04 eV.", "Its bands, in r²SCAN+rVV10, touch or overlap only slightly, and that functional can close a real gap."]}, "run_times": {"relaxation_and_ground_state": ["The learned potential PET-MAD, first guess at the structure, which DFT may not use (8 atoms): 12 s on 4 vCPUs (AMD EPYC).", "r²SCAN+rVV10 single point, 5 runs (8 atoms): from 7 s (75 k-points, spin-polarised, light settings) to 18 s (392 k-points) on 4 vCPUs, summing to 62 s.", "r²SCAN+rVV10 relaxation (8 atoms, 147 k-points, 6 steps): 6 s on 16 vCPUs (AMD EPYC).", "r²SCAN+rVV10 single point with band energies, 4 runs (8 atoms, 5×5×5 k-mesh): from 10 s (bands at 3 k-points) to 38 s (bands at 61 k-points) on 4 vCPUs (Intel Xeon), summing to 1.7 min.", "r²SCAN+rVV10 single point with band energies (8 atoms, 5×5×5 k-mesh, bands at 279 k-points): 30 s on 16 vCPUs (AMD EPYC).", "r²SCAN+rVV10 single point with density of states (8 atoms, 75 k-points, 600-point k-mesh for the density of states): 1.7 min on 4 vCPUs (Intel Xeon Platinum 8375C).", "r²SCAN+rVV10+SOC single point with density of states (8 atoms, 75 k-points, 600-point k-mesh for the density of states): 6 s on one H100 GPU.", "r²SCAN+rVV10+SOC single point with band energies, 2 runs (8 atoms, 75 k-points): 33 s (bands at 10 k-points) and 78 s (with a search for the band edges over many further k-points) on 4 vCPUs (Intel Xeon 6975P-C).", "Together these used 36 vCPU-minutes and 6 s of an H100."]}}